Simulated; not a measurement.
{"title": "H₂O replacing F on (*Si)₃SiF, with a second H₂O as the proton's relay, on Si(111), with one F on each top Si atom", "sort": "exchange of an end group", "process": "chemical etching, by neutral molecules or atoms in a vacuum, with no ions, light or solvent", "equation": "(*Si)₃SiF + H₂O(g) + H₂O(g) → (*Si)₃Si(OH) + HF(g) + H₂O(g)", "notation": "A star marks an atom that is bound to the rest of the solid, a dot a dangling bond, and (g) one molecule or atom in the gas.", "surface": "Si(111), with one F on each top Si atom.", "molecules": ["H₂O, water"], "series": [{"series": "A molecule breaks one of a surface atom's bonds (the etchant: H₂O; the surface: Si(111), with one F on each top Si atom; the site: 1; the bond: to F; the atom's end groups: F; the atom's bonds to the solid: 3)", "what_changes": "the proton's relay", "here": "H₂O"}, {"series": "A molecule breaks one of a surface atom's bonds (the etchant: H₂O; the proton's relay: H₂O; the atom's end groups: F; the atom's bonds to the solid: 3; the kind of bond: an end group's)", "what_changes": "the surface and its site", "here": "Si(111), with one F on each top Si atom; site 1; (*Si)₃SiF; bond to F"}, {"series": "A molecule breaks one of a surface atom's bonds (the etchant: H₂O; the proton's relay: H₂O; the surface: Si(111), with one X on each top Si atom; the site: 1; the bond: to X; the atom's end groups: X; the atom's bonds to the solid: 3)", "what_changes": "the halogen X", "here": "F"}], "method": {"slab": "The slab was cut from the bulk crystal, with 3 bilayers and an H-capped back. The lowest bilayer and its H are held. For this record DFT relaxed all but the 27 held atoms of the slab's 72 (Si₅₄H₉F₉), in a periodic cell of 11.53 by 11.53 Å at 120° (1.15 nm²) that is 25 Å high.", "dft": "Plane-wave PAW DFT, with a cutoff of 570 eV (around which the plane waves fade out), a 2×2 mesh of k-points shifted from Γ by 0.5 and 0.5 of a step, Gaussian smearing of 0.01 eV and a dipole correction. Each gas is one molecule in a box, at the same cutoff. Structures were converged on r²SCAN+rVV10's own forces, to 0.03 eV/Å unless a doubt says otherwise, by our optimiser, in which a learned potential only chooses the next point. Each energy is then a single point with a search for lower electronic states, magnetic ones included. The values in HSE06-D3(BJ), rev-vdW-DF2, RPBE and ωB97M-V are such single points on r²SCAN+rVV10's structures, and not those methods' own minima or saddles. RPBE has no dispersion term, so can put a state that dispersion binds, as it does a large adsorbed molecule, far too high.", "search": "Paths were searched with the potential PET-MAD (PET-MAD-S 1.6, learned from r²SCAN without spin), with D3(BJ) added. From 1 choice of reacting atoms it relaxed 179 poses with the bonds half made, tried to climb from 26 of them to saddles, and drove the bonds from 16 other starts, and found 41 paths, repeats included. 3 of the lowest paths were then tried in DFT. The record gives one that runs downhill from the gas if there is one, and otherwise the lowest, preferring those without side reactions. Each saddle has a negative curvature in DFT, and was followed down on both sides. A lower path, or another reaction altogether, may exist. Any barrier between the gas and the path's start wasn't searched for in DFT. Beside those counts, a second search from 40 new starts, with another learned potential, offered DFT one further path. The path that is given came from it. The lowest product was also sought by a second search, from new starts.", "clusters": "A value “on a cluster” is the slab's in ωB97M-V, plus the named method's less ωB97M-V's on H13FO2Si4, which is cut from each structure around the reacting atoms, with H on its 9 cut bonds. A gas is its own cluster. Those runs are the DFT code's, all-electron and scalar-relativistic, with the functionals in x2c-TZVPPall with added diffuse functions, and with no counterpoise correction. CCSD(T) is on restricted Hartree–Fock orbitals, with a frozen core and frozen natural orbitals, in x2c-TZVPPall, and MP2 adds the step to x2c-QZVPPall with diffuse functions, without extrapolating. Whatever the cluster leaves out, such as most of a molecule's binding by dispersion, stays the hybrid's. As a test of the cut, the change from r²SCAN+rVV10 to ωB97M-V in the barrier differs by 0.03 eV between cluster and slab, or 9% of that value.", "zero_point_terms": "They are harmonic, from the vibrations of 11 atoms at and around the reacting bonds, with all the others held.", "warnings": "The optimiser's points go through the program's interface for dynamics, which can warn of a trajectory's energy whenever the search jumps to an unrelated structure. A real change of electronic state at a given structure shows against its single point, and is then listed as a doubt."}, "known_errors": ["Where 17 saddles from the same search were set against experiments, mostly for small molecules on silicon and metals, r²SCAN+rVV10's energy from the gas was off by 0.38 eV on average (70% of their mean size), and too low in 16. Against seven measured activation energies of eliminations from silanes, halodisilanes and germanes in the gas, r²SCAN+rVV10 with zero-point terms was off by 0.18 eV on average (8%), and missed our mark on the changes between like reactions (0.28 eV off, or about 100% of their mean size). On those molecules ωB97M-V (7%) and CCSD(T) (5%) met our marks. The highest step of one atom's removal didn't predict the measured activation energies of eight whole etches of Si and SiO₂, and missed our mark. Three of those, all by halogens or their atoms, had a stage for which no path to a stable product was found, and the other five were off by 0.8 eV on average (about 80%).", "In a random 44 steps with a whole barrier, a harder search from another seed moved that by a mean 0.04 eV (3%), and lowered no highest saddle by over 0.05 eV, but in two it found only a barrier 0.3 or 0.5 eV (5 or 48%) higher. Of eight with a partial or stray path, it lowered one by 1.05 eV (75% of those barriers' mean). Of 11 with no barrier, it gave a saddle in one. ", "Energies are electronic ones, extrapolated to no smearing, with no zero-point, thermal or entropy terms and no spin–orbit coupling. They hold for this slab and coverage, and the slab's size wasn't varied for this case."], "doubts": ["The full, ordered layer is an idealised ending."], "reacting_bonds": {"mechanism_searched": "The reacting Si atom gains OH, and the F atom from which it parts gains H. The proton goes by way of a second H₂O, which takes it and gives up one of its own.", "site_and_mechanism": "by a relay", "bonds_to_form": ["Si46–O73", "O76–H74", "F64–H77"], "bonds_to_break": ["O73–H74", "O76–H77", "Si46–F64"]}, "outcome": "One saddle was found on the path. The step's largest rise is from the path's start to the products apart.", "values": [{"quantity": "barrier", "definition": "The energy of the saddle less that of the path's start.", "eV": {"r²SCAN+rVV10": 0.33, "CCSD(T) on a cluster": 0.34, "HSE06-D3(BJ)": 0.36, "rev-vdW-DF2": 0.31, "RPBE": 0.36, "ωB97M-V": 0.32}, "agreement": "The slab's 4 methods with dispersion span 0.05 eV, or 15% of r²SCAN+rVV10's value.", "zero_point_term_to_add_eV": {"r²SCAN+rVV10": -0.06}}, {"quantity": "saddle's energy from the gas", "definition": "The energy of the saddle less that of the reactants apart. It's negative where the saddle lies below the gas's level.", "eV": {"r²SCAN+rVV10": -0.54, "CCSD(T) on a cluster": -0.26, "HSE06-D3(BJ)": -0.32, "rev-vdW-DF2": -0.43, "RPBE": 0.54, "ωB97M-V": -0.41}, "agreement": "The slab's 4 methods with dispersion agree on the sign, and span 0.22 eV, or 41% of r²SCAN+rVV10's value. RPBE, without dispersion, has the opposite sign to r²SCAN+rVV10.", "zero_point_term_to_add_eV": {"r²SCAN+rVV10": 0.15}}, {"quantity": "reverse barrier", "definition": "The energy of the saddle less that of the path's end.", "eV": {"r²SCAN+rVV10": 0.14, "CCSD(T) on a cluster": 0.28, "HSE06-D3(BJ)": 0.18, "rev-vdW-DF2": 0.12, "RPBE": 0.23, "ωB97M-V": 0.2}, "agreement": "The slab's 4 methods with dispersion span 0.08 eV, or 57% of r²SCAN+rVV10's value.", "zero_point_term_to_add_eV": {"r²SCAN+rVV10": -0.01}}, {"quantity": "largest rise", "definition": "Each method's own largest rise from one state to a later one, between the reactants and the products, among the states that it calculated. In r²SCAN+rVV10 it's from the path's start to the products apart.", "eV": {"r²SCAN+rVV10": 1.15, "CCSD(T) on a cluster": 0.85, "HSE06-D3(BJ)": 0.91, "rev-vdW-DF2": 0.99, "RPBE": 0.54, "ωB97M-V": 0.99}, "agreement": "The slab's 4 methods with dispersion span 0.24 eV, or 21% of r²SCAN+rVV10's value.", "zero_point_term_to_add_eV": {"r²SCAN+rVV10": -0.24}}, {"quantity": "adsorption energy", "definition": "The energy of the path's start less that of the reactants apart. It's negative where the gas binds, before it reacts. Only places near the reacting sites were searched.", "eV": {"r²SCAN+rVV10": -0.88, "CCSD(T) on a cluster": -0.6, "HSE06-D3(BJ)": -0.68, "rev-vdW-DF2": -0.74, "RPBE": 0.18, "ωB97M-V": -0.73}, "agreement": "The slab's 4 methods with dispersion agree on the sign, and span 0.20 eV, or 23% of r²SCAN+rVV10's value. RPBE, without dispersion, has the opposite sign to r²SCAN+rVV10.", "zero_point_term_to_add_eV": {"r²SCAN+rVV10": 0.21}}, {"quantity": "reaction energy", "definition": "The energy of the products apart less that of the reactants apart. It's negative where the step releases energy. The surface after was relaxed from this path's end, and may not be in its lowest form.", "eV": {"r²SCAN+rVV10": 0.28, "CCSD(T) on a cluster": 0.24, "HSE06-D3(BJ)": 0.23, "rev-vdW-DF2": 0.25, "RPBE": 0.33, "ωB97M-V": 0.26}, "agreement": "The slab's 4 methods with dispersion agree on the sign, and span 0.05 eV, or 18% of r²SCAN+rVV10's value. RPBE, without dispersion, has the same sign as r²SCAN+rVV10.", "zero_point_term_to_add_eV": {"r²SCAN+rVV10": -0.02}}, {"quantity": "reaction energy before anything leaves", "definition": "The energy of the path's end less that of the reactants apart.", "eV": {"r²SCAN+rVV10": -0.68, "CCSD(T) on a cluster": -0.54, "HSE06-D3(BJ)": -0.5, "rev-vdW-DF2": -0.54, "RPBE": 0.3, "ωB97M-V": -0.61}, "agreement": "The slab's 4 methods with dispersion agree on the sign, and span 0.18 eV, or 26% of r²SCAN+rVV10's value. RPBE, without dispersion, has the opposite sign to r²SCAN+rVV10.", "zero_point_term_to_add_eV": {"r²SCAN+rVV10": 0.16}}, {"quantity": "desorption energy of what leaves", "definition": "The energy of the products apart less that of the path's end. It includes the surface's relaxation afterwards, and no barrier to it was searched for.", "eV": {"r²SCAN+rVV10": 0.96, "CCSD(T) on a cluster": 0.79, "HSE06-D3(BJ)": 0.73, "rev-vdW-DF2": 0.8, "RPBE": 0.03, "ωB97M-V": 0.87}, "agreement": "The slab's 4 methods with dispersion agree on the sign, and span 0.23 eV, or 24% of r²SCAN+rVV10's value.", "zero_point_term_to_add_eV": {"r²SCAN+rVV10": -0.19}}], "rate_constants": {"about": "log₁₀ of rates in s⁻¹ over one saddle at one site, by harmonic transition-state theory. Each takes its method's energies, and r²SCAN+rVV10's quantum vibrations of the atoms that the zero-point terms cover, with those under 50 cm⁻¹ raised to that. The spread is that of the methods with dispersion. It isn't the whole error, since tunnelling, other paths, anharmonic motion and the other atoms' entropy are left out. None is given where a barrier is too low for the theory, or from a molecule that the method binds by under 3kT. They haven't been checked against measurements, and aren't rates of growth or etching.", "tables": [{"of": "From the path's start over the saddle. The molecule can desorb instead, so this doesn't rank gases by how readily they react. The products lie above this saddle, so the whole step can be far slower.", "rates": [{"celsius": 25, "log10_per_second": {"r²SCAN+rVV10": 8.1, "CCSD(T) on a cluster": 8.0, "HSE06-D3(BJ)": 7.6, "rev-vdW-DF2": 8.5, "RPBE": null, "ωB97M-V": 8.3}, "spread_in_decades": 0.9}, {"celsius": 250, "log10_per_second": {"r²SCAN+rVV10": 10.2, "CCSD(T) on a cluster": 10.1, "HSE06-D3(BJ)": 9.9, "rev-vdW-DF2": 10.4, "RPBE": null, "ωB97M-V": 10.3}, "spread_in_decades": 0.5}, {"celsius": 600, "log10_per_second": {"r²SCAN+rVV10": 11.3, "CCSD(T) on a cluster": 11.2, "HSE06-D3(BJ)": 11.1, "rev-vdW-DF2": 11.4, "RPBE": null, "ωB97M-V": 11.3}, "spread_in_decades": 0.3}]}, {"of": "Backwards from the path's end over the saddle. The molecule can desorb instead, so this doesn't rank gases by how readily they react.", "rates": [{"celsius": 25, "log10_per_second": {"r²SCAN+rVV10": 9.9, "CCSD(T) on a cluster": 7.6, "HSE06-D3(BJ)": 9.2, "rev-vdW-DF2": 10.3, "RPBE": null, "ωB97M-V": 8.9}, "spread_in_decades": 2.7}, {"celsius": 250, "log10_per_second": {"r²SCAN+rVV10": 10.7, "CCSD(T) on a cluster": 9.4, "HSE06-D3(BJ)": 10.3, "rev-vdW-DF2": 11.0, "RPBE": null, "ωB97M-V": 10.1}, "spread_in_decades": 1.6}, {"celsius": 600, "log10_per_second": {"r²SCAN+rVV10": 11.1, "CCSD(T) on a cluster": 10.3, "HSE06-D3(BJ)": 10.9, "rev-vdW-DF2": 11.3, "RPBE": null, "ωB97M-V": 10.8}, "spread_in_decades": 1.0}]}]}, "notes": ["A separate search over sites and conformers found no product of this equation alone that lies more than 0.05 eV below this path's."], "states": {"about": "All of these are r²SCAN+rVV10's, unless a key names another method. An atom's number is its place in the cell, and a bonded neighbour is any atom within about 1.3 times the sum of the covalent radii, which at a saddle can be a mere contact. Energies count from the surface before the step, with any arriving gas far away. An imaginary wavenumber is from DFT's curvature along a direction that the optimiser's model gave, so its size is a lower limit. Stiff vibrations are the harmonic ones above 1300 cm⁻¹, of the atoms around the reacting bonds alone. Bader's charges are left out where their basins were doubtful, and on a slab with covalent bonds between like atoms, where their signs can mislead. Löwdin's are on another scale, and are too positive by the electrons that their orbitals miss, as their mean shows. A slab's gap and edges are those of the whole thin slab at its k-points, surface states and underside included, so they aren't the material's own. Those points omit Γ, so they can overstate even the slab's gap, and serve only to compare states. Where a molecule has no bound empty level, its LUMO is a state of its box. The dipole is the whole cell's, and is positive where its positive end is on top.", "in_order": [{"state": "the surface before the step", "is": "a minimum", "lengths_Å": {"Si46–F64": 1.6}, "bonded_neighbours_Å": {"Si46": "F64 1.60, Si37 2.34, Si45 2.34, Si43 2.35", "F64": "Si46 1.60"}, "loewdin_charges_e": {"Si46": 0.73, "F64": -0.46, "mean of all atoms": 0.05}, "gap_eV": {"r²SCAN+rVV10": 1.29, "HSE06-D3(BJ)": 1.73}, "band_edges_from_the_vacuum_eV": {"r²SCAN+rVV10": {"highest_filled": -6.8, "lowest_empty": -5.51}, "HSE06-D3(BJ)": {"highest_filled": -7.18, "lowest_empty": -5.45}}, "dipole_e_Å": -1.21}, {"state": "the first arriving gas", "is": "a molecule of H₂O", "lengths_Å": {"O73–H74": 0.96}, "stiff_vibrations_per_cm": [1643, 3811, 3912], "bonded_neighbours_Å": {"O73": "H74 0.96, H75 0.96", "H74": "O73 0.96"}, "loewdin_charges_e": {"O73": -0.73, "H74": 0.43, "mean of all atoms": 0.04}, "homo_lumo_gap_eV": {"r²SCAN+rVV10": 7.22, "HSE06-D3(BJ)": 7.97}}, {"state": "the second arriving gas", "is": "a molecule of H₂O", "lengths_Å": {"O76–H77": 0.96}, "stiff_vibrations_per_cm": [1643, 3811, 3912], "bonded_neighbours_Å": {"O76": "H77 0.96, H78 0.96", "H77": "O76 0.96"}, "loewdin_charges_e": {"O76": -0.73, "H77": 0.43, "mean of all atoms": 0.04}, "homo_lumo_gap_eV": {"r²SCAN+rVV10": 7.22, "HSE06-D3(BJ)": 7.97}}, {"state": "the path's start", "is": "a minimum", "energy_eV": -0.88, "lengths_Å": {"Si46–O73": 1.84, "O76–H74": 1.43, "F64–H77": 2.32, "O73–H74": 1.06, "O76–H77": 0.97, "Si46–F64": 1.68}, "stiff_vibrations_per_cm": [1640, 1701, 2163, 3567, 3724, 3793], "bonded_neighbours_Å": {"Si46": "F64 1.68, O73 1.84, Si45 2.35, Si37 2.41, Si43 2.46", "F64": "Si46 1.68", "O73": "H75 0.97, H74 1.06, Si46 1.84", "H74": "O73 1.06", "O76": "H78 0.97, H77 0.97", "H77": "O76 0.97"}, "loewdin_charges_e": {"Si46": 0.85, "F64": -0.52, "O73": -0.61, "H74": 0.4, "O76": -0.63, "H77": 0.44, "mean of all atoms": 0.05}, "gap_eV": {"r²SCAN+rVV10": 1.28, "HSE06-D3(BJ)": 1.71}, "dipole_e_Å": -0.64}, {"state": "the saddle", "is": "a saddle", "energy_eV": -0.54, "lengths_Å": {"Si46–O73": 1.7, "O76–H74": 0.99, "F64–H77": 1.21, "O73–H74": 1.79, "O76–H77": 1.15, "Si46–F64": 2.02}, "angles_deg": {"H74–O73–Si46": 119, "F64–Si46–O73": 79, "O73–H74–O76": 135, "H77–O76–H74": 95, "O76–H77–F64": 164, "Si46–F64–H77": 112}, "imaginary_wavenumber_per_cm": 178, "stiff_vibrations_per_cm": [1438, 1623, 1725, 3372, 3740, 3780], "bonded_neighbours_Å": {"Si46": "O73 1.70, F64 2.02, Si45 2.37, Si37 2.37, Si43 2.42", "F64": "H77 1.21, Si46 2.02", "O73": "H75 0.96, Si46 1.70", "H74": "O76 0.99", "O76": "H78 0.97, H74 0.99, H77 1.15", "H77": "O76 1.15, F64 1.21"}, "loewdin_charges_e": {"Si46": 0.77, "F64": -0.48, "O73": -0.73, "H74": 0.44, "O76": -0.54, "H77": 0.43, "mean of all atoms": 0.05}, "gap_eV": {"r²SCAN+rVV10": 1.3, "HSE06-D3(BJ)": 1.74}, "dipole_e_Å": -0.55}, {"state": "the path's end", "is": "a minimum", "energy_eV": -0.68, "lengths_Å": {"Si46–O73": 1.67, "O76–H74": 0.97, "F64–H77": 1.01, "O73–H74": 2.03, "O76–H77": 1.42, "Si46–F64": 2.81}, "stiff_vibrations_per_cm": [1610, 2459, 3694, 3778, 3829], "bonded_neighbours_Å": {"Si46": "O73 1.67, Si43 2.34, Si45 2.36, Si37 2.36", "F64": "H77 1.01", "O73": "H75 0.96, Si46 1.67", "H74": "O76 0.97", "O76": "H78 0.96, H74 0.97", "H77": "F64 1.01"}, "loewdin_charges_e": {"Si46": 0.66, "F64": -0.48, "O73": -0.73, "H74": 0.43, "O76": -0.63, "H77": 0.45, "mean of all atoms": 0.05}, "gap_eV": {"r²SCAN+rVV10": 1.3, "HSE06-D3(BJ)": 1.74}, "dipole_e_Å": -0.76}, {"state": "the surface after the step", "is": "a minimum", "lengths_Å": {"Si46–O73": 1.64}, "stiff_vibrations_per_cm": [3831], "bonded_neighbours_Å": {"Si46": "O73 1.64, Si45 2.34, Si43 2.35, Si37 2.35", "O73": "H75 0.96, Si46 1.64"}, "loewdin_charges_e": {"Si46": 0.67, "O73": -0.73, "mean of all atoms": 0.05}, "gap_eV": {"r²SCAN+rVV10": 1.29, "HSE06-D3(BJ)": 1.73}, "band_edges_from_the_vacuum_eV": {"r²SCAN+rVV10": {"highest_filled": -6.47, "lowest_empty": -5.18}, "HSE06-D3(BJ)": {"highest_filled": -6.85, "lowest_empty": -5.12}}, "dipole_e_Å": -1.0}, {"state": "the first leaving gas", "is": "a molecule of HF", "lengths_Å": {"F64–H77": 0.92}, "stiff_vibrations_per_cm": [4093], "bonded_neighbours_Å": {"F64": "H77 0.92", "H77": "F64 0.92"}, "loewdin_charges_e": {"F64": -0.46, "H77": 0.53, "mean of all atoms": 0.04}, "homo_lumo_gap_eV": {"r²SCAN+rVV10": 9.74, "HSE06-D3(BJ)": 10.74}}, {"state": "the second leaving gas", "is": "a molecule of H₂O", "lengths_Å": {"O76–H74": 0.96}, "stiff_vibrations_per_cm": [1641, 3810, 3914], "bonded_neighbours_Å": {"H74": "O76 0.96", "O76": "H78 0.96, H74 0.96"}, "loewdin_charges_e": {"H74": 0.43, "O76": -0.73, "mean of all atoms": 0.04}, "homo_lumo_gap_eV": {"r²SCAN+rVV10": 7.22, "HSE06-D3(BJ)": 7.97}}]}, "structures": {"about": "Positions in Å of the reacting groups and the atoms that hold them, with the vacuum along +z. The minima and saddles are r²SCAN+rVV10's. The slab is periodic in its plane, so two bonded atoms may be printed a cell apart.", "the path's start": "Si37 5.70 5.53 13.79; Si43 2.04 5.49 13.76; Si45 3.82 2.22 13.76; Si46 3.92 4.31 14.84; F64 5.09 3.87 15.96; O73 2.88 4.28 16.36; H74 3.18 3.54 17.06; H75 1.92 4.41 16.36; O76 3.66 2.46 17.87; H77 4.56 2.29 17.57; H78 3.15 1.67 17.63", "the saddle": "Si37 5.74 5.54 13.85; Si43 2.03 5.49 13.68; Si45 3.85 2.24 13.76; Si46 3.88 4.38 14.77; F64 5.31 3.57 15.96; O73 3.18 4.57 16.30; H74 3.40 3.27 17.51; H75 2.35 5.07 16.34; O76 4.13 2.64 17.74; H77 4.84 3.01 16.92; H78 3.83 1.75 17.51", "the path's end": "Si37 5.75 5.53 13.85; Si43 1.92 5.54 13.65; Si45 3.85 2.25 13.82; Si46 3.77 4.47 14.59; F64 5.76 3.26 16.16; O73 3.42 4.57 16.22; H74 3.49 3.06 17.58; H75 2.88 5.33 16.49; O76 4.24 2.52 17.88; H77 5.21 2.93 16.93; H78 3.98 1.60 17.74"}, "run_times": ["search for the step's paths with the learned potential PET-MAD and D3(BJ) (78 atoms): 1,919 s on 16 vCPUs (AMD EPYC).", "starts for a second search with the learned potential PET-MAD and D3(BJ) (78 atoms): 271 s on 8 vCPUs (AMD EPYC).", "searches for saddles and their ends with a learned potential, and not DFT (78 atoms): 11 s on one shared H100.", "single points on a second search's paths with the learned potential PET-MAD and D3(BJ) (78 atoms): 54 s on 4 vCPUs (AMD EPYC).", "r²SCAN+rVV10 relaxation, with the learned potential PET-MAD choosing the steps, 11 runs (72 to 78 atoms): 36 to 250 s each on 16 vCPUs (AMD EPYC, AMD EPYC 9755, Intel Xeon, Intel Xeon 6975P-C).", "r²SCAN+rVV10 single point, with a search for lower electronic states, 14 runs (72 to 78 atoms): 56 to 151 s each on 16 vCPUs (AMD EPYC, AMD EPYC 9755, Intel Xeon).", "r²SCAN+rVV10 relaxation of a molecule in the DFT code, with the learned potential PET-MAD choosing the steps, 3 runs (2 to 3 atoms): 12 to 19 s each on 8 vCPUs (AMD EPYC, Intel Xeon).", "r²SCAN+rVV10 single point of a molecule in the DFT code, with a search for lower electronic states, 3 runs (2 to 3 atoms): 12 to 24 s each on 8 vCPUs (AMD EPYC, Intel Xeon).", "r²SCAN+rVV10 search for saddles and their ends in the DFT code, with the learned potential PET-MAD choosing the steps (78 atoms): 2,938 s on 16 vCPUs (AMD EPYC 9755).", "search for the lowest product with the learned potential PET-MAD and D3(BJ), 2 runs (75 to 78 atoms): 124 to 189 s each on 16 vCPUs (AMD EPYC).", "first guesses at the step's saddles with the learned potential PET-MAD and D3(BJ) (75 atoms): 291 s on 16 vCPUs (AMD EPYC).", "relaxations with a learned potential, and not DFT (73 atoms): 20 s on one shared H100.", "checks of the proposed structures with the learned potential PET-MAD and D3(BJ) (75 atoms): 31 s on 8 vCPUs (AMD EPYC).", "rev-vdW-DF2 single point of a molecule in the DFT code, with a search for lower electronic states, 3 runs (2 to 3 atoms): 13 to 39 s each on 8 vCPUs (AMD EPYC, Intel Xeon).", "RPBE single point of a molecule in the DFT code, with a search for lower electronic states, 3 runs (2 to 3 atoms): 6 to 14 s each on 8 vCPUs (AMD EPYC, Intel Xeon).", "HSE06-D3(BJ) single point of a molecule in the DFT code, with a search for lower electronic states, 3 runs (2 to 3 atoms): 12 to 44 s each on 8 vCPUs (AMD EPYC, Intel Xeon).", "ωB97M-V single point of a molecule in the DFT code, with a search for lower electronic states, 3 runs (2 to 3 atoms): 32 to 123 s each on 8 vCPUs (AMD EPYC, Intel Xeon).", "rev-vdW-DF2 single point, with a search for lower electronic states (72 atoms): 35 s on 16 vCPUs (AMD EPYC).", "RPBE single point, with a search for lower electronic states (72 atoms): 26 s on 16 vCPUs (AMD EPYC).", "HSE06-D3(BJ) single point, with a search for lower electronic states (72 atoms): 16 s on one H200.", "ωB97M-V single point, with a search for lower electronic states (72 atoms): 45 s on one H200.", "rev-vdW-DF2 single points on 4 structures in the DFT code, with a search for lower electronic states (78 atoms): 149 s on 16 vCPUs (AMD EPYC).", "RPBE single points on 4 structures in the DFT code, with a search for lower electronic states (78 atoms): 146 s on 16 vCPUs (AMD EPYC).", "HSE06-D3(BJ) single points on 4 structures in the DFT code, with a search for lower electronic states (78 atoms): 1,209 s on 16 vCPUs (Intel Xeon).", "ωB97M-V single points on 4 structures in the DFT code, with a search for lower electronic states (78 atoms): 8,655 s on 16 vCPUs (Intel Xeon).", "r²SCAN+rVV10 force constants by finite differences in the DFT code, 5 runs (72 to 78 atoms): 171 to 696 s each on 16 vCPUs (AMD EPYC, Intel Xeon).", "r²SCAN+rVV10 force constants by finite differences in the DFT code, 3 runs (2 to 3 atoms): 27 to 120 s each on 8 vCPUs (AMD EPYC, Intel Xeon).", "single points of a molecule or a capped cluster in HSE06-D3(BJ), ωB97M-V, r²SCAN+rVV10, in a triple-zeta basis, in the DFT code, 8 runs (2 to 20 atoms): 3 to 14 s each on 8 vCPUs (AMD EPYC).", "CCSD(T) of a molecule or a capped cluster in a triple-zeta basis, with MP2 in a quadruple-zeta one, in the DFT code, 5 runs (2 to 15 atoms): 3 to 43 s each on 8 vCPUs (AMD EPYC).", "CCSD(T) of a molecule or a capped cluster in a triple-zeta basis, with MP2 in a quadruple-zeta one, in the DFT code, 3 runs (20 atoms): 56 to 169 s each on 16 vCPUs (AMD EPYC, AMD EPYC 9R45, Intel Xeon)."]}